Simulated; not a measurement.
{"formula": "C14H24Br3CoN4", "space_group": "P-1", "property": "orbital make-up of the electronic states", "method": {"name": "r²SCAN+rVV10, with Löwdin's projections of the states", "program": "our DFT code", "known_error": "In our tests on 61 crystals, our DFT code and VASP agreed within 0.05 eV on a centre and 1 point on a share nine times in ten, but another choice of orbitals often changes a share by 10 to 60% of itself, and typically moves a centre by 0.1 eV, or by 0.3 for an early metal's d and 0.7 for a metal's p."}, "notes": ["Our DFT code projects the states on free atoms' orbitals, made orthogonal by Löwdin's method, and our own script averages over energy, so counts and shares are approximate.", "A shell's centre is the mean energy of the middle 80% of its filled states, over all its element's atoms, and its marks are the means around their 10% and 90% points. Its count includes its share of the bonds, so a formally empty shell has one too.", "What a shell has below the lowest energy that is counted, as in the 2s bands of N, O and F, is left out, so its count can be short.", "Energies are from the valence-band top, and states are counted down to −12 eV. A shell may have gaps between its marks, so its centre is a mean and needn't be a level. Weight in a distant band can pull a mark far out, and the centre too.", "The shares of the highest filled and the lowest empty state are means over any states that are degenerate with them. Those within 0.3 eV can differ, since a flatter band nearby can outweigh that state.", "The rest of the states lies in shells that aren't named, such as most elements' outer s, or in no orbital, as between the atoms. Most metals' empty p shells aren't projected on, so their neighbours' counts and shares take in part of that weight.", "These states are calculated without spin–orbit coupling, which would split Br 4p."], "caution": "The crystal's structure or ground state is in some doubt; see the notes after the results.", "structure": {"cell": {"a": 7.298, "b": 7.419, "c": 8.063, "alpha": 83.3, "beta": 83.36, "gamma": 87.25}, "sites": [["N", "2i", 0.0677, 0.8186, 0.8517], ["N", "2i", 0.1852, 0.9412, 0.1487], ["H", "2i", 0.0263, 0.7326, 0.4908], ["H", "2i", 0.0582, 0.5551, 0.6527], ["H", "2i", 0.1673, 0.3708, 0.3979], ["H", "2i", 0.1711, 0.5626, 0.9352], ["H", "2i", 0.2269, 0.0351, 0.524], ["H", "2i", 0.2365, 0.6652, 0.1995], ["H", "2i", 0.2813, 0.6568, 0.7411], ["H", "2i", 0.3922, 0.9017, 0.4079], ["H", "2i", 0.3974, 0.1447, 0.3875], ["H", "2i", 0.4261, 0.8845, 0.8882], ["H", "2i", 0.43, 0.7964, 0.2032], ["H", "2i", 0.4878, 0.6572, 0.9527], ["Co", "1a", 0, 0, 0], ["C", "2i", 0.029, 0.3273, 0.3836], ["C", "2i", 0.0413, 0.19, 0.2624], ["C", "2i", 0.1855, 0.0451, 0.2666], ["C", "2i", 0.2234, 0.6894, 0.8659], ["C", "2i", 0.3086, 0.0272, 0.4021], ["C", "2i", 0.3106, 0.7841, 0.1366], ["C", "2i", 0.3731, 0.7576, 0.9551], ["Br", "1h", 0.5, 0.5, 0.5], ["Br", "2i", 0.1929, 0.2119, 0.8228]], "relaxed_in": "r²SCAN+rVV10", "starting_structure": "a measured one from the Crystallography Open Database"}, "values": {"filled_shells": {"N 2p": {"electrons_per_atom": 3.3, "centre_eV": -5.36, "lower_mark_eV": -8.9, "upper_mark_eV": -2.1}, "H 1s": {"electrons_per_atom": 0.6, "centre_eV": -5.39, "lower_mark_eV": -9.0, "upper_mark_eV": -3.0}, "Co 3d": {"electrons_per_atom": 7.4, "centre_eV": -1.74, "lower_mark_eV": -4.5, "upper_mark_eV": -0.5}, "C 2p": {"electrons_per_atom": 2.8, "centre_eV": -5.54, "lower_mark_eV": -8.7, "upper_mark_eV": -2.9}, "Br 4p": {"electrons_per_atom": 5.5, "centre_eV": -1.12, "lower_mark_eV": -3.2, "upper_mark_eV": -0.2}}, "shares_within_0.3_eV_of_the_valence_band_top_percent": {"Br 4p": 91, "C 2p": 3, "Co 3d": 3, "N 2p": 1, "H 1s": 1, "the rest": 2}, "shares_within_0.3_eV_of_the_conduction_band_bottom_percent": {"N 2p": 31, "C 2p": 25, "Co 3d": 18, "Br 4p": 15, "H 1s": 7, "the rest": 4}, "shares_of_the_highest_filled_state_percent": {"Br 4p": 93, "C 2p": 4, "N 2p": 1, "the rest": 1}, "shares_of_the_lowest_empty_state_percent": {"N 2p": 44, "C 2p": 36, "H 1s": 11, "Br 4p": 5, "the rest": 3}}, "ground_state": {"method": "r²SCAN+rVV10", "program": "our DFT code", "energy_above_hull_meV_per_atom": 146, "magnetic_order": "none"}, "notes_on_the_results": {"notes": ["The remaining notes are on the crystal's structure and ground state.", "In our tests on crystals of molecules, so narrow a gap in r²SCAN+rVV10 was typically 40 to 50% narrower than HSE06's."]}, "run_times": {"this_property": ["Our DFT code, r²SCAN+rVV10 single point with density of states (46 atoms, 4×4×4 k-mesh, 448-point k-mesh for the density of states): 1.7 min on 16 vCPUs (AMD EPYC)."]}}